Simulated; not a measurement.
{"formula": "AgCrS2", "space_group": "R3m", "property": "quasiparticle band gap", "method": {"name": "G₀W₀ from r²SCAN, without phonons or spin–orbit coupling, but for the values that name the coupling", "program": "VASP 6.6.1", "known_error": "In our tests on 16 magnetic insulators of 3d metals, G₀W₀ from r²SCAN missed the measured gap, mostly an optical one, by 0.35 eV on average and by 1.1 at worst, and was usually too narrow."}, "notes": ["Whether the gap is direct is judged in the zone of the magnetic cell, which is twice as large as the crystal's primitive cell and folds its bands.", "VASP gives the quasiparticle levels, in the ground state's magnetic order, and our own scripts extrapolate them in k-points and basis and interpolate them between k-points.", "The remaining notes are on the crystal's structure and ground state.", "A real form can lie above another if it is made at high pressure or temperature. DFT can also misrank two forms, as r²SCAN puts rutile above anatase, and hcp Co above bcc.", "r²SCAN can choose the wrong magnetic order, or give one to a crystal that really has none."], "values": {"band_gap_eV": 2.19, "gap_type": "indirect", "least_direct_gap_eV": 2.29, "numerical_error_eV": 0.09, "band_gap_with_spin_orbit_eV": 2.18, "band_gap_in_r²SCAN_eV": 1.44, "quasiparticle_weight_at_valence_top": 0.72, "quasiparticle_weight_at_conduction_bottom": 0.71}, "structure": {"cell": {"a": 3.529, "c": 20.387}, "sites": [["Ag", "3a", 0, 0, 0], ["Cr", "3a", 0, 0, 0.1537], ["S", "3a", 0, 0, 0.4206], ["S", "3a", 0, 0, 0.8816]], "relaxed_in": "r²SCAN", "starting_structure": "a measured one from the Crystallography Open Database"}, "ground_state": {"method": "r²SCAN", "program": "our DFT code", "energy_above_hull_meV_per_atom": 13, "band_gap_eV": 1.44, "magnetic_order": "antiferromagnetic"}, "notes_on_the_results": {"notes": ["By their charge within the atoms' spheres, at the nearest k-points that were calculated, the states at the top are 35% S p and 29% Cr d, and those at the bottom 53% Cr d. In these runs r²SCAN's own gap is 1.44 eV, and these two states lie 1.52 eV apart in it. The electrons' permittivity ε∞, in the RPA on r²SCAN's orbitals, is 10.1 on the finest mesh. The quasiparticles' weights Z are 0.72 at the top and 0.71 at the bottom.", "Convergence: meshes of 16 and 32 k-points, with the screening and the empty bands cut off at 100 eV, put the two edge states 2.27 eV apart. Extrapolating the mesh changes that by 0.00 eV, and extrapolating the basis by −0.08 eV. These steps are numerical, and only their sum is G₀W₀'s gap. The basis's effect was found on a coarse mesh, with cutoffs of up to 370 eV, and carried to these states by a fit on their orbitals. The gap's numerical error is about ±0.09 eV, mostly from the basis.", "With spin–orbit coupling and the spins along c, the gap is 2.18 eV. The shifts are those of like states in self-consistent r²SCAN+U, at the edges' k-points and others near them in energy. That run has a U of 4 eV, starts from the collinear filling of the d orbitals, and tries no other.", "The remaining notes are on the crystal's structure and ground state.", "The crystal lies 13 meV per atom above another structure of this formula, one built by analogy with a form of AuCrS₂, in space group R-3m."]}, "run_times": {"this_property": ["Our DFT code, r²SCAN single point with band energies (8 atoms, 800 k-points, bands at 4 k-points, spin-polarised): 9 s on 16 vCPUs (AMD EPYC)."]}}